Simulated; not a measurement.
{"formula": "YbGeBr4", "space_group": "P2/m", "property": "spin–orbit splittings at the band edges", "method": {"name": "r²SCAN with spin–orbit coupling", "program": "dft", "known_error": "In our tests on 11 semiconductors with no atom heavier than tellurium, r²SCAN's split-off energies were typically 5% under the measured ones (in Carrier and Wei, arXiv:cond-mat/0403409), while its gaps are usually too narrow, and its spin splittings have had only one test against measurement (Sakano et al., arXiv:1205.3005)."}, "notes": ["The bands, and so the gap, were made self-consistent with spin–orbit coupling, with no atom moved.", "The remaining notes are on the crystal's structure and ground state.", "r²SCAN binds trivalent Yb too weakly, by about 0.6 eV for each Yb atom beyond its usual error, and divalent YbCl₂ by 0.4, in our tests against measurement.", "r²SCAN puts ytterbium's filled 4f states too high, so the real gap may be much wider than r²SCAN's.", "With spin–orbit coupling a gap in r²SCAN+rVV10 is usually too narrow, so it needn't be nearer the real one than the gap without."], "values": {"r²SCAN_gap_without_the_coupling_eV": 0.22, "r²SCAN_gap_with_the_coupling_eV": 0.0}, "structure": {"cell": {"a": 6.282, "b": 4.097, "c": 7.064, "beta": 89.94}, "sites": [["Yb", "1a", 0, 0, 0], ["Ge", "1f", 0, 0.5, 0.5], ["Br", "2m", 0.2515, 0, 0.3374], ["Br", "2n", 0.2558, 0.5, 0.8296]], "relaxed_in": "r²SCAN+rVV10", "starting_structure": "a calculated one from the Open Quantum Materials Database"}, "ground_state": {"method": "r²SCAN+rVV10", "program": "dft", "energy_above_hull_meV_per_atom": 68, "magnetic_order": "none"}, "notes_on_the_results": {"notes": ["With the coupling any gap is under 0.05 eV in this functional, so there are no band edges to tell of.", "The remaining notes are on the crystal's structure and ground state.", "Spin–orbit coupling takes the ground state's density of states at the Fermi level from 0.00 to 1.55 per eV per atom."]}, "run_times": {"this_property": ["r²SCAN single point, 2 runs (6 atoms): 7 s (48 k-points) and 22 s (216 k-points) on 4 vCPUs (Intel Xeon).", "r²SCAN single point with band energies (6 atoms, 128 k-points, bands at 210 k-points): 11 s on 16 vCPUs (Intel Xeon).", "r²SCAN single point with band energies (6 atoms, 128 k-points, bands at 47 k-points): 21 s on 4 vCPUs (Intel Xeon).", "r²SCAN+SOC single point with band energies (6 atoms, 90 k-points, with a search for the band edges over many further k-points): 4 s on 16 vCPUs (AMD EPYC).", "Together these used 7.3 vCPU-minutes."]}}